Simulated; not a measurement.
{"formula": "C22H28MgN2O10", "space_group": "P-1", "property": "Bader charges", "method": {"name": "r²SCAN+rVV10, with Bader's analysis of the density", "program": "our DFT code", "known_error": "In our tests on over 100 crystals, our DFT code's and VASP's mean charges of an element differed by 0.01 e in the median, and by about 0.3 e at most, in perchlorates, where our DFT code's match a calculation with all the electrons."}, "notes": ["Sites are numbered by element in the order of the structure's list, and are given only where an element's atoms differ by 0.05 e or more.", "A Bader charge is not an oxidation state: in a salt it's usually smaller, and in an alloy it also counts how the atoms share the space.", "Our own script averages the atoms' charges, and gives any maximum of the density on a bond between two like atoms of a non-metal or metalloid to those atoms.", "The remaining notes are on the crystal's structure and ground state.", "In a crystal of molecules, the gap in r²SCAN+rVV10 was typically 35 to 45% narrower than by G₀W₀ in our tests."], "structure": {"cell": {"a": 6.915, "b": 8.9, "c": 10.64, "alpha": 75.62, "beta": 73.63, "gamma": 69.21}, "sites": [["N", "2i", 0.1022, 0.2271, 0.9286], ["H", "2i", -0.021, 0.0788, 0.6165], ["H", "2i", 0.1305, 0.2611, 0.4309], ["H", "2i", 0.1237, 0.731, 0.6967], ["H", "2i", 0.1701, 0.7302, 0.2148], ["H", "2i", 0.1911, 0.9435, 0.7609], ["H", "2i", 0.198, 0.9834, 0.5388], ["H", "2i", 0.2774, 0.4898, 0.3852], ["H", "2i", 0.3352, 0.5841, 0.8673], ["H", "2i", 0.3676, 0.8963, 0.8421], ["H", "2i", 0.3413, 0.9549, 0.3171], ["H", "2i", 0.39, 0.2487, 0.5905], ["H", "2i", 0.4412, 0.3329, 0.0362], ["H", "2i", 0.4128, 0.6563, 0.5013], ["H", "2i", 0.485, 0.6749, 0.3253], ["Mg", "1a", 0, 0, 0], ["C", "2i", 0.0431, 0.361, 0.8362], ["C", "2i", 0.0615, 0.6299, 0.7137], ["C", "2i", 0.0812, 0.3651, 0.3557], ["C", "2i", 0.1057, 0.6299, 0.2354], ["C", "2i", 0.1271, 0.4936, 0.8107], ["C", "2i", 0.165, 0.4957, 0.3294], ["C", "2i", 0.2401, 0.2217, 0.9957], ["C", "2i", 0.2735, 0.4827, 0.8843], ["C", "2i", 0.2909, 0.0731, 0.1007], ["C", "2i", 0.3308, 0.3465, 0.9765], ["C", "2i", 0.4608, 0.7341, 0.4094], ["O", "2i", 0.1303, 0.0407, 0.6154], ["O", "2i", 0.2167, 0.9606, 0.1072], ["O", "2i", 0.226, 0.89, 0.8489], ["O", "2i", 0.2961, 0.8857, 0.4021], ["O", "2i", 0.4004, 0.0708, 0.1779]], "relaxed_in": "r²SCAN+rVV10", "starting_structure": "a measured one from the Crystallography Open Database"}, "values": {"mean_charges_e": {"N": -1.36, "H": 0.27, "Mg": 1.76, "C": 0.28, "O": -1.28}, "charges_of_unlike_sites_e": {"H1": 0.62, "H2": 0.09, "H3": 0.07, "H4": 0.12, "H5": 0.65, "H6": 0.63, "H7": 0.05, "H8": 0.1, "H9": 0.64, "H10": 0.64, "H11": 0.04, "H12": 0.09, "H13": 0.02, "H14": 0.02, "C1": 0.5, "C2": -0.04, "C3": -0.03, "C4": -0.04, "C5": -0.02, "C6": -0.04, "C7": 0.58, "C8": -0.04, "C9": 1.75, "C10": -0.01, "C11": 0.48, "O1": -1.26, "O2": -1.32, "O3": -1.33, "O4": -1.21, "O5": -1.27}, "mean_basin_volumes_Å3": {"N": 14.4, "H": 4.9, "Mg": 4.8, "C": 10.0, "O": 17.1}}, "ground_state": {"method": "r²SCAN+rVV10", "program": "our DFT code", "energy_above_hull_meV_per_atom": 141, "magnetic_order": "none"}, "notes_on_the_results": {"notes": ["The basins leave out 3% of the cell, where the density is under 0.001 electrons per bohr³.", "The remaining notes are on the crystal's structure and ground state.", "Its volume ends 7% smaller than in the measured structure from which it began. The calculation leaves out thermal and zero-point expansion."]}, "run_times": {"this_property": ["Our DFT code, r²SCAN+rVV10 single point with Bader charges (63 atoms, 72 k-points): 41 s on 16 vCPUs (AMD EPYC)."]}}